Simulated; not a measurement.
{"formula": "Sc2Pd2Al3", "space_group": "C2/m", "property": "electric field gradients and quadrupole couplings", "method": {"name": "r²SCAN", "program": "our DFT code", "known_error": "In our tests on 74 crystals, 83 quadrupole couplings of various elements lay typically 10% from the measured ones, and within 25% four times in five, though small ones can be far off."}, "notes": ["The gradients are for atoms at rest. Vzz is the tensor's principal value of largest size. A coupling is the size of eQVzz/h, for the isotope's tabulated quadrupole moment Q (Stone, IAEA, INDC(NDS)-0833, 2021). A site's number counts its element's sites in the structure's order.", "The gradient at Pd is what is left of large parts that cancel. In our repeats of gradients over 0.3 × 10²¹ V/m² that passed our other checks, our DFT code's and VASP's sizes differed by over a quarter at 3 of 36 sites of Pd and 12 of 55 of Pt."], "caution": "Some of these results are doubtful; see the notes after them.", "values": {"sites": {"Sc": {"Vzz_1e21_V_per_m2": -2.01, "asymmetry": 0.54, "isotope": "45Sc", "quadrupole_coupling_size_MHz": 10.7, "highest_NQR_line_MHz": 2.22}, "Pd": {"Vzz_1e21_V_per_m2": 4.28, "asymmetry": 0.9, "isotope": "105Pd", "quadrupole_coupling_size_MHz": 68.4, "highest_NQR_line_MHz": 18.4}, "Al1": {"Vzz_1e21_V_per_m2": 2.44, "asymmetry": 0.86, "Vzz_axis": "at 87° to its shortest bond (to Pd)", "isotope": "27Al", "quadrupole_coupling_size_MHz": 8.67, "highest_NQR_line_MHz": 2.34}, "Al2": {"Vzz_1e21_V_per_m2": 1.13, "asymmetry": 0.37, "Vzz_axis": "along a (towards a neighbouring Al)", "isotope": "27Al", "quadrupole_coupling_size_MHz": 4.0, "highest_NQR_line_MHz": 1.17}}}, "structure": {"cell": {"a": 9.578, "b": 4.216, "c": 6.565, "beta": 112.93}, "sites": [["Sc", "4i", 0.3527, 0, 0.2217], ["Pd", "4i", 0.3631, 0, 0.7871], ["Al", "2a", 0, 0, 0], ["Al", "4i", 0.1229, 0, 0.444]], "relaxed_in": "r²SCAN", "starting_structure": "a calculated one from the Alexandria database"}, "ground_state": {"method": "r²SCAN", "program": "our DFT code", "energy_above_hull_meV_per_atom": 46, "magnetic_order": "none"}, "notes_on_the_results": {"notes": ["By Löwdin's projections, Al1's p orbital along the axis of Vzz holds 0.82 electrons, and the two across it 0.89 each on average; Al2's p orbital along the axis of Vzz holds 0.76 electrons, and the two across it 0.86 each on average. These counts move charge from anions to cations, so they compare only between sites with like neighbours, and to about 0.03 electron. In our tests an imbalance of under 0.2 electron followed the gradient poorly.", "At Sc and Pd, a coarser mesh of k-points may change the gradient by up to a quarter, or by 0.04 × 10²¹ V/m² where it is small.", "Where the asymmetry is near 1, Vzz's sign and axis say little."]}, "run_times": {"this_property": ["Our DFT code, r²SCAN single point with electric field gradients, 2 runs (7 atoms): 13 s (1,617 k-points) and 19 s (3,520 k-points) on 16 vCPUs (AMD EPYC).", "Our DFT code, r²SCAN single point (7 atoms, 800 k-points): 9 s on 16 vCPUs (AMD EPYC).", "Together these used 11 vCPU-minutes."]}}